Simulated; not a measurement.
{"material": "amorphous Tm₂Zr₂O₇ on 4H-SiC", "family": "amorphous insulators on GaN and silicon carbide", "design": {"channel": "4H-SiC", "host": "Zr", "guest": "Tm", "share": 0.5, "nitrogen": 0}, "what": "one periodic stack of amorphous Tm₂Zr₂O₇ and 4H-SiC(0001), with two interfaces", "formula": "Tm16Zr16C120H24O68Si120", "method": "Quenched from the melt with the learned potential PET-MAD, and partly relaxed in r²SCAN (our DFT code) with the channel's inner planes held. The barriers use this stack's line-up, HSE06 edges for the channel, and dielectric-dependent PBE0 edges for the vibrating glass. The channel is two mirrored halves, whose backs are capped with hydrogen and face each other across a gap.", "check_against_measurements": {"summary": "Barriers for holes were compared with 18 photoemission values from three groups, mostly of simple oxides on GaN. A change of insulator within one group's values was 0.63 eV off, against 1.03 eV for predicting no change, but among the metal oxides alone it was hardly better than predicting no change. Barriers for electrons failed the same check (1.6 eV off, no better than no change), and oxynitrides, the interface's own dipole and the other properties are unchecked.", "properties": {"barrier for holes": {"bar": "missed, with an error in a change of 0.63 eV, where 0.5 was allowed and predicting no change gives 1.03", "least_change_taken_as_resolved": "0.65 eV"}}, "failed": {"barrier for electrons": "an error in a change of 1.63 eV, against a bar of 0.50 and 1.60 for predicting no change"}}, "known_limit": "Against 12 measured cases on GaN and SiC, ten of this method's conduction edges were within about 0.8 eV, as often high as low. MgO's was about 3 eV too low, and that of an oxide of Al and Ti 1.5 eV too high. So a change in the barrier for electrons between insulators was no better than predicting none. Where our DFT code holds a lanthanide's 4f shell in the core, it uses pslibrary's PAW files with an added f projector. That projector was set by agreement with VASP, so a repeat in VASP isn't wholly independent.", "caveats": ["The learned potential treated Tm as Lu. DFT has Tm with its 4f shell in the core, so the edges leave out any 4f levels.", "By our own rule, a cell is partly crystallised if its cations' strongest Bragg peak is over half a perfect crystal's. Glassy ones have 0.15 to 0.4 of it, and some lie between.", "The hybrid's gaps of these glasses can miss those of real films by about 2 eV either way. Silica's is 9.9 eV against a measured 8.9 (Afanas'ev and Stesmans, 2000), and MgO's barriers on GaN are 2.3 eV for holes and 0.1 for electrons, against a measured 1.2 and 2.8 (Supardan and colleagues, 2019)."], "quench_ps": 14.1, "partly_crystallised": false, "strongest_bragg_peak_of_the_cations": 0.384, "barriers_ev": {"electrons": 0.337, "holes": 2.361}, "r2scan_gap_at_one_k_point_ev": 2.056, "largest_force_left_ev_angstrom": 0.106, "structure_from_learned_potential": {"lattice_angstrom": [[9.228, 5.328, 0.0], [-9.228, 5.328, 0.0], [0.0, 0.0, 44.462]], "sites_fractional": [["Si", 0.9979, 0.5, 0.616], ["Si", 0.1627, 0.8315, 0.6153], ["Si", 0.9957, 0.0059, 0.6182], ["Si", 0.1688, 0.3369, 0.6179], ["Si", 0.3299, 0.6675, 0.6137], ["Si", 0.3288, 0.1667, 0.619], ["Si", 0.4973, 0.5018, 0.6142], ["Si", 0.6666, 0.8356, 0.6174], ["Si", 0.4965, 0.0016, 0.6144], ["Si", 0.6644, 0.3379, 0.6152], ["Si", 0.833, 0.6669, 0.6157], ["Si", 0.8258, 0.1652, 0.6182], ["C", 0.1632, 0.6662, 0.6009], ["C", 0.329, 0.0008, 0.6024], ["C", 0.1648, 0.1685, 0.6035], ["C", 0.3309, 0.5013, 0.6013], ["C", 0.4996, 0.835, 0.6021], ["C", 0.4954, 0.3328, 0.6023], ["C", 0.6667, 0.6688, 0.6023], ["C", 0.8303, 0.0021, 0.6026], ["C", 0.6639, 0.1696, 0.6023], ["C", 0.8325, 0.5011, 0.6014], ["C", 0.9978, 0.8374, 0.6034], ["C", 0.9978, 0.3316, 0.6041], ["Si", 0.1658, 0.6665, 0.559], ["Si", 0.3323, 0.0005, 0.5598], ["Si", 0.1662, 0.1669, 0.5606], ["Si", 0.3324, 0.4995, 0.5592], ["Si", 0.5005, 0.8338, 0.5595], ["Si", 0.4986, 0.3325, 0.5598], ["Si", 0.6671, 0.6674, 0.5597], ["Si", 0.8331, 0.0006, 0.5602], ["Si", 0.6666, 0.1673, 0.5597], ["Si", 0.8332, 0.5001, 0.5593], ["Si", 0.9996, 0.8346, 0.5601], ["Si", 0.9995, 0.3323, 0.5606], ["C", 0.1667, 0.5, 0.5457], ["C", 0.3333, 0.8333, 0.5457], ["C", 0.1667, 1.0, 0.5457], ["C", 0.3333, 0.3333, 0.5457], ["C", 0.5, 0.6667, 0.5457], ["C", 0.5, 0.1667, 0.5457], ["C", 0.6667, 0.5, 0.5457], ["C", 0.8333, 0.8333, 0.5457], ["C", 0.6667, 1.0, 0.5457], ["C", 0.8333, 0.3333, 0.5457], ["C", 0.0, 0.6667, 0.5457], ["C", 0.0, 0.1667, 0.5457], ["Si", 0.1667, 0.5, 0.5031], ["Si", 0.3333, 0.8333, 0.5031], ["Si", 0.1667, 1.0, 0.5031], ["Si", 0.3333, 0.3333, 0.5031], ["Si", 0.5, 0.6667, 0.5031], ["Si", 0.5, 0.1667, 0.5031], ["Si", 0.6667, 0.5, 0.5031], ["Si", 0.8333, 0.8333, 0.5031], ["Si", 0.6667, 1.0, 0.5031], ["Si", 0.8333, 0.3333, 0.5031], ["Si", 0.0, 0.6667, 0.5031], ["Si", 0.0, 0.1667, 0.5031], ["C", 0.1667, 0.6667, 0.4889], ["C", 0.3333, 0.0, 0.4889], ["C", 0.1667, 0.1667, 0.4889], ["C", 0.3333, 0.5, 0.4889], ["C", 0.5, 0.8333, 0.4889], ["C", 0.5, 0.3333, 0.4889], ["C", 0.6667, 0.6667, 0.4889], ["C", 0.8333, 0.0, 0.4889], ["C", 0.6667, 0.1667, 0.4889], ["C", 0.8333, 0.5, 0.4889], ["C", 0.0, 0.8333, 0.4889], ["C", 0.0, 0.3333, 0.4889], ["Si", 0.1667, 0.6667, 0.4465], ["Si", 0.3333, 0.0, 0.4465], ["Si", 0.1667, 0.1667, 0.4465], ["Si", 0.3333, 0.5, 0.4465], ["Si", 0.5, 0.8333, 0.4465], ["Si", 0.5, 0.3333, 0.4465], ["Si", 0.6667, 0.6667, 0.4465], ["Si", 0.8333, 0.0, 0.4465], ["Si", 0.6667, 0.1667, 0.4465], ["Si", 0.8333, 0.5, 0.4465], ["Si", 0.0, 0.8333, 0.4465], ["Si", 0.0, 0.3333, 0.4465], ["C", 1.0, 0.5, 0.4324], ["C", 0.1667, 0.8333, 0.4324], ["C", 0.0, 0.0, 0.4324], ["C", 0.1667, 0.3333, 0.4324], ["C", 0.3333, 0.6667, 0.4324], ["C", 0.3333, 0.1667, 0.4324], ["C", 0.5, 0.5, 0.4324], ["C", 0.6667, 0.8333, 0.4324], ["C", 0.5, 1.0, 0.4324], ["C", 0.6667, 0.3333, 0.4324], ["C", 0.8333, 0.6667, 0.4324], ["C", 0.8333, 0.1667, 0.4324], ["Si", 1.0, 0.5, 0.3898], ["Si", 0.1667, 0.8333, 0.3898], ["Si", 0.0, 0.0, 0.3898], ["Si", 0.1667, 0.3333, 0.3898], ["Si", 0.3333, 0.6667, 0.3898], ["Si", 0.3333, 0.1667, 0.3898], ["Si", 0.5, 0.5, 0.3898], ["Si", 0.6667, 0.8333, 0.3898], ["Si", 0.5, 1.0, 0.3898], ["Si", 0.6667, 0.3333, 0.3898], ["Si", 0.8333, 0.6667, 0.3898], ["Si", 0.8333, 0.1667, 0.3898], ["C", 0.1667, 0.6667, 0.3756], ["C", 0.3333, 0.0, 0.3756], ["C", 0.1667, 0.1667, 0.3756], ["C", 0.3333, 0.5, 0.3756], ["C", 0.5, 0.8333, 0.3756], ["C", 0.5, 0.3333, 0.3756], ["C", 0.6667, 0.6667, 0.3756], ["C", 0.8333, 0.0, 0.3756], ["C", 0.6667, 0.1667, 0.3756], ["C", 0.8333, 0.5, 0.3756], ["C", 0.0, 0.8333, 0.3756], ["C", 0.0, 0.3333, 0.3756], ["H", 0.1667, 0.6667, 0.3516], ["H", 0.3333, 0.0, 0.3516], ["H", 0.1667, 0.1667, 0.3516], ["H", 0.3333, 0.5, 0.3516], ["H", 0.5, 0.8333, 0.3516], ["H", 0.5, 0.3333, 0.3516], ["H", 0.6667, 0.6667, 0.3516], ["H", 0.8333, 0.0, 0.3516], ["H", 0.6667, 0.1667, 0.3516], ["H", 0.8333, 0.5, 0.3516], ["H", 0.0, 0.8333, 0.3516], ["H", 0.0, 0.3333, 0.3516], ["Si", 0.9993, 0.5015, 0.9999], ["Si", 0.1683, 0.8379, 0.9981], ["Si", 0.0011, 0.0047, 0.0017], ["Si", 0.1678, 0.3357, 0.0002], ["Si", 0.3318, 0.6708, 0.9986], ["Si", 0.3382, 0.1702, 0.0007], ["Si", 0.5011, 0.5056, 0.999], ["Si", 0.6677, 0.8371, 0.9999], ["Si", 0.5021, 0.0038, 0.9975], ["Si", 0.6681, 0.3414, 0.9978], ["Si", 0.8383, 0.6745, 0.0004], ["Si", 0.833, 0.1651, 0.9997], ["C", 0.1656, 0.6696, 0.0135], ["C", 0.3355, 0.0024, 0.0134], ["C", 0.1701, 0.1704, 0.0141], ["C", 0.334, 0.5034, 0.0133], ["C", 0.5002, 0.8367, 0.013], ["C", 0.5025, 0.3392, 0.0135], ["C", 0.6678, 0.6697, 0.0136], ["C", 0.8336, 0.0016, 0.015], ["C", 0.6683, 0.1726, 0.0123], ["C", 0.8336, 0.5039, 0.0135], ["C", 0.0033, 0.8389, 0.0142], ["C", 0.0003, 0.3342, 0.0137], ["Si", 0.1666, 0.6674, 0.0561], ["Si", 0.3338, 0.9999, 0.0561], ["Si", 0.1674, 0.1674, 0.0568], ["Si", 0.3336, 0.5007, 0.0562], ["Si", 0.4998, 0.8341, 0.0559], ["Si", 0.5008, 0.3345, 0.0564], ["Si", 0.6666, 0.667, 0.0564], ["Si", 0.833, 0.0001, 0.057], ["Si", 0.6668, 0.1679, 0.0557], ["Si", 0.833, 0.5002, 0.0563], ["Si", 0.0007, 0.8341, 0.0567], ["Si", 0.0001, 0.3335, 0.0564], ["C", 0.1667, 0.5, 0.0707], ["C", 0.3333, 0.8333, 0.0707], ["C", 0.1667, 1.0, 0.0707], ["C", 0.3333, 0.3333, 0.0707], ["C", 0.5, 0.6667, 0.0707], ["C", 0.5, 0.1667, 0.0707], ["C", 0.6667, 0.5, 0.0707], ["C", 0.8333, 0.8333, 0.0707], ["C", 0.6667, 1.0, 0.0707], ["C", 0.8333, 0.3333, 0.0707], ["C", 0.0, 0.6667, 0.0707], ["C", 0.0, 0.1667, 0.0707], ["Si", 0.1667, 0.5, 0.1133], ["Si", 0.3333, 0.8333, 0.1133], ["Si", 0.1667, 1.0, 0.1133], ["Si", 0.3333, 0.3333, 0.1133], ["Si", 0.5, 0.6667, 0.1133], ["Si", 0.5, 0.1667, 0.1133], ["Si", 0.6667, 0.5, 0.1133], ["Si", 0.8333, 0.8333, 0.1133], ["Si", 0.6667, 1.0, 0.1133], ["Si", 0.8333, 0.3333, 0.1133], ["Si", 0.0, 0.6667, 0.1133], ["Si", 0.0, 0.1667, 0.1133], ["C", 0.1667, 0.6667, 0.1274], ["C", 0.3333, 0.0, 0.1274], ["C", 0.1667, 0.1667, 0.1274], ["C", 0.3333, 0.5, 0.1274], ["C", 0.5, 0.8333, 0.1274], ["C", 0.5, 0.3333, 0.1274], ["C", 0.6667, 0.6667, 0.1274], ["C", 0.8333, 0.0, 0.1274], ["C", 0.6667, 0.1667, 0.1274], ["C", 0.8333, 0.5, 0.1274], ["C", 0.0, 0.8333, 0.1274], ["C", 0.0, 0.3333, 0.1274], ["Si", 0.1667, 0.6667, 0.1699], ["Si", 0.3333, 0.0, 0.1699], ["Si", 0.1667, 0.1667, 0.1699], ["Si", 0.3333, 0.5, 0.1699], ["Si", 0.5, 0.8333, 0.1699], ["Si", 0.5, 0.3333, 0.1699], ["Si", 0.6667, 0.6667, 0.1699], ["Si", 0.8333, 0.0, 0.1699], ["Si", 0.6667, 0.1667, 0.1699], ["Si", 0.8333, 0.5, 0.1699], ["Si", 0.0, 0.8333, 0.1699], ["Si", 0.0, 0.3333, 0.1699], ["C", 1.0, 0.5, 0.1839], ["C", 0.1667, 0.8333, 0.1839], ["C", 0.0, 0.0, 0.1839], ["C", 0.1667, 0.3333, 0.1839], ["C", 0.3333, 0.6667, 0.1839], ["C", 0.3333, 0.1667, 0.1839], ["C", 0.5, 0.5, 0.1839], ["C", 0.6667, 0.8333, 0.1839], ["C", 0.5, 1.0, 0.1839], ["C", 0.6667, 0.3333, 0.1839], ["C", 0.8333, 0.6667, 0.1839], ["C", 0.8333, 0.1667, 0.1839], ["Si", 1.0, 0.5, 0.2265], ["Si", 0.1667, 0.8333, 0.2265], ["Si", 0.0, 0.0, 0.2265], ["Si", 0.1667, 0.3333, 0.2265], ["Si", 0.3333, 0.6667, 0.2265], ["Si", 0.3333, 0.1667, 0.2265], ["Si", 0.5, 0.5, 0.2265], ["Si", 0.6667, 0.8333, 0.2265], ["Si", 0.5, 1.0, 0.2265], ["Si", 0.6667, 0.3333, 0.2265], ["Si", 0.8333, 0.6667, 0.2265], ["Si", 0.8333, 0.1667, 0.2265], ["C", 0.1667, 0.6667, 0.2407], ["C", 0.3333, 0.0, 0.2407], ["C", 0.1667, 0.1667, 0.2407], ["C", 0.3333, 0.5, 0.2407], ["C", 0.5, 0.8333, 0.2407], ["C", 0.5, 0.3333, 0.2407], ["C", 0.6667, 0.6667, 0.2407], ["C", 0.8333, 0.0, 0.2407], ["C", 0.6667, 0.1667, 0.2407], ["C", 0.8333, 0.5, 0.2407], ["C", 0.0, 0.8333, 0.2407], ["C", 0.0, 0.3333, 0.2407], ["H", 0.1667, 0.6667, 0.2648], ["H", 0.3333, 0.0, 0.2648], ["H", 0.1667, 0.1667, 0.2648], ["H", 0.3333, 0.5, 0.2648], ["H", 0.5, 0.8333, 0.2648], ["H", 0.5, 0.3333, 0.2648], ["H", 0.6667, 0.6667, 0.2648], ["H", 0.8333, 0.0, 0.2648], ["H", 0.6667, 0.1667, 0.2648], ["H", 0.8333, 0.5, 0.2648], ["H", 0.0, 0.8333, 0.2648], ["H", 0.0, 0.3333, 0.2648], ["O", 0.5534, 0.4689, 0.8961], ["O", 0.8466, 0.6821, 0.9634], ["Zr", 0.6247, 0.7029, 0.8703], ["O", 0.2948, 0.1712, 0.7256], ["O", 0.6744, 0.0526, 0.7082], ["O", 0.6448, 0.2116, 0.8903], ["O", 0.8527, 0.883, 0.7852], ["O", 0.167, 0.7758, 0.7073], ["O", 0.0316, 0.9822, 0.9088], ["Tm", 0.6001, 0.1718, 0.6846], ["O", 0.9984, 0.5086, 0.6524], ["O", 0.4133, 0.7303, 0.7039], ["O", 0.234, 0.4001, 0.7155], ["O", 0.3228, 0.1643, 0.6556], ["Zr", 0.0261, 0.3478, 0.7352], ["Zr", 0.1955, 0.7654, 0.7861], ["Tm", 0.7287, 0.4298, 0.8693], ["O", 0.9884, 0.4894, 0.9631], ["O", 0.1669, 0.3282, 0.9623], ["O", 0.1622, 0.8376, 0.9618], ["O", 0.4273, 0.6551, 0.8882], ["O", 0.1058, 0.4225, 0.7798], ["O", 0.0392, 0.7708, 0.7594], ["O", 0.5359, 0.3467, 0.8371], ["O", 0.8383, 0.1511, 0.9631], ["Zr", 0.9148, 0.3495, 0.8047], ["O", 0.6623, 0.3504, 0.6523], ["O", 0.1368, 0.5189, 0.9121], ["Tm", 0.0658, 0.6694, 0.93], ["O", 0.2264, 0.3162, 0.9082], ["O", 0.6028, 0.9374, 0.7778], ["O", 0.8443, 0.5431, 0.9096], ["O", 0.843, 0.2801, 0.76], ["O", 0.8291, 0.6272, 0.7094], ["Tm", 0.1606, 0.1712, 0.688], ["O", 0.6137, 0.3481, 0.7106], ["O", 0.6937, 0.5953, 0.7593], ["O", 0.7032, 0.9122, 0.8573], ["Zr", 0.3363, 0.8371, 0.679], ["Zr", 0.6933, 0.5565, 0.9335], ["Zr", 0.213, 0.9595, 0.7343], ["Zr", 0.8555, 0.7934, 0.7458], ["O", 0.5599, 0.6873, 0.8177], ["O", 0.7332, 0.7567, 0.9107], ["O", 0.3291, 0.7403, 0.762], ["O", 0.9695, 0.4765, 0.7149], ["Tm", 0.6488, 0.531, 0.8062], ["O", 0.8457, 0.4898, 0.7963], ["O", 0.0056, 0.018, 0.9642], ["O", 0.2667, 0.4453, 0.8452], ["Tm", 0.7782, 0.1469, 0.868], ["O", 0.8158, 0.1356, 0.8185], ["O", 0.1589, 0.8116, 0.6522], ["O", 0.6749, 0.8419, 0.6541], ["O", 0.6585, 0.3569, 0.9599], ["Tm", 0.4527, 0.3804, 0.7426], ["O", 0.2126, 0.6682, 0.8223], ["Zr", 0.7172, 0.9146, 0.8094], ["O", 0.718, 0.8506, 0.7229], ["O", 0.797, 0.1501, 0.6548], ["Tm", 0.2207, 0.6072, 0.8693], ["O", 0.5195, 0.5412, 0.7068], ["O", 0.2463, 0.1162, 0.8423], ["O", 0.3468, 0.1765, 0.9634], ["O", 0.5066, 0.0151, 0.9612], ["Tm", 0.1651, 0.9595, 0.8771], ["Tm", 0.518, 0.1661, 0.9314], ["O", 0.3258, 0.6684, 0.6508], ["Zr", 0.6548, 0.5106, 0.6811], ["O", 0.1956, 0.3547, 0.6548], ["Tm", 0.3473, 0.5359, 0.9308], ["Zr", 0.9928, 0.6387, 0.6838], ["Zr", 0.3566, 0.535, 0.683], ["Tm", 0.3495, 0.32, 0.8683], ["O", 0.4169, 0.9905, 0.7136], ["O", 0.3257, 0.1259, 0.9041], ["O", 0.385, 0.3932, 0.787], ["Zr", 0.8074, 0.9968, 0.6859], ["O", 0.7454, 0.6309, 0.849], ["O", 0.1643, 0.7675, 0.8857], ["O", 0.2907, 0.9841, 0.7793], ["O", 0.5678, 0.3107, 0.7719], ["O", 0.4845, 0.999, 0.6517], ["Tm", 0.3906, 0.1984, 0.8038], ["Zr", 0.1885, 0.1496, 0.9342], ["O", 0.8353, 0.6543, 0.6529], ["O", 0.8797, 0.1286, 0.9068], ["Zr", 0.5417, 0.886, 0.7366], ["O", 0.5058, 0.5137, 0.9612], ["O", 0.3238, 0.665, 0.9623], ["Zr", 0.8387, 0.9548, 0.9331], ["O", 0.9716, 0.1719, 0.7087], ["O", 0.0294, 0.9447, 0.7162], ["Tm", 0.991, 0.3241, 0.9352], ["O", 0.6821, 0.8462, 0.9633], ["Tm", 0.776, 0.4396, 0.7489], ["O", 0.4978, 0.5101, 0.6512], ["O", 0.8886, 0.3724, 0.8509], ["O", 0.9868, 0.0219, 0.6552], ["Tm", 0.3226, 0.5429, 0.8034]]}, "structure_after_r2scan": {"lattice_angstrom": [[9.228, 5.328, 0.0], [-9.228, 5.328, 0.0], [0.0, 0.0, 44.462]], "sites_fractional": [["Si", 0.9985, 0.4967, 0.6161], ["Si", 0.1648, 0.8286, 0.6161], ["Si", 0.9975, 0.0019, 0.6182], ["Si", 0.1702, 0.3332, 0.6183], ["Si", 0.3306, 0.6629, 0.614], ["Si", 0.3304, 0.1636, 0.6188], ["Si", 0.4997, 0.499, 0.6144], ["Si", 0.6674, 0.8322, 0.6174], ["Si", 0.4971, 0.998, 0.6147], ["Si", 0.6651, 0.3338, 0.6151], ["Si", 0.834, 0.6636, 0.6163], ["Si", 0.8273, 0.162, 0.6187], ["C", 0.1644, 0.6634, 0.6013], ["C", 0.3301, 0.9977, 0.6026], ["C", 0.1656, 0.1654, 0.6035], ["C", 0.3326, 0.498, 0.6016], ["C", 0.4999, 0.8316, 0.6023], ["C", 0.4967, 0.3303, 0.6023], ["C", 0.6681, 0.6662, 0.6025], ["C", 0.8317, 0.9993, 0.6029], ["C", 0.665, 0.166, 0.6025], ["C", 0.8332, 0.4982, 0.6016], ["C", 0.9994, 0.834, 0.6039], ["C", 0.9989, 0.3289, 0.6045], ["Si", 0.166, 0.6661, 0.5593], ["Si", 0.3323, 0.9998, 0.5599], ["Si", 0.1663, 0.1664, 0.5606], ["Si", 0.3327, 0.499, 0.5593], ["Si", 0.5004, 0.8331, 0.5596], ["Si", 0.4988, 0.3322, 0.5598], ["Si", 0.6674, 0.667, 0.5598], ["Si", 0.8333, 0.0002, 0.5603], ["Si", 0.6668, 0.1667, 0.5598], ["Si", 0.8333, 0.4997, 0.5595], ["Si", 0.9999, 0.8339, 0.5603], ["Si", 0.9997, 0.3317, 0.5607], ["C", 0.1667, 0.5, 0.5457], ["C", 0.3333, 0.8333, 0.5457], ["C", 0.1667, 1.0, 0.5457], ["C", 0.3333, 0.3333, 0.5457], ["C", 0.5, 0.6667, 0.5457], ["C", 0.5, 0.1667, 0.5457], ["C", 0.6667, 0.5, 0.5457], ["C", 0.8333, 0.8333, 0.5457], ["C", 0.6667, 1.0, 0.5457], ["C", 0.8333, 0.3333, 0.5457], ["C", 0.0, 0.6667, 0.5457], ["C", 0.0, 0.1667, 0.5457], ["Si", 0.1667, 0.5, 0.5031], ["Si", 0.3333, 0.8333, 0.5031], ["Si", 0.1667, 1.0, 0.5031], ["Si", 0.3333, 0.3333, 0.5031], ["Si", 0.5, 0.6667, 0.5031], ["Si", 0.5, 0.1667, 0.5031], ["Si", 0.6667, 0.5, 0.5031], ["Si", 0.8333, 0.8333, 0.5031], ["Si", 0.6667, 1.0, 0.5031], ["Si", 0.8333, 0.3333, 0.5031], ["Si", 0.0, 0.6667, 0.5031], ["Si", 0.0, 0.1667, 0.5031], ["C", 0.1667, 0.6667, 0.4889], ["C", 0.3333, 0.0, 0.4889], ["C", 0.1667, 0.1667, 0.4889], ["C", 0.3333, 0.5, 0.4889], ["C", 0.5, 0.8333, 0.4889], ["C", 0.5, 0.3333, 0.4889], ["C", 0.6667, 0.6667, 0.4889], ["C", 0.8333, 0.0, 0.4889], ["C", 0.6667, 0.1667, 0.4889], ["C", 0.8333, 0.5, 0.4889], ["C", 0.0, 0.8333, 0.4889], ["C", 0.0, 0.3333, 0.4889], ["Si", 0.1667, 0.6667, 0.4465], ["Si", 0.3333, 0.0, 0.4465], ["Si", 0.1667, 0.1667, 0.4465], ["Si", 0.3333, 0.5, 0.4465], ["Si", 0.5, 0.8333, 0.4465], ["Si", 0.5, 0.3333, 0.4465], ["Si", 0.6667, 0.6667, 0.4465], ["Si", 0.8333, 0.0, 0.4465], ["Si", 0.6667, 0.1667, 0.4465], ["Si", 0.8333, 0.5, 0.4465], ["Si", 0.0, 0.8333, 0.4465], ["Si", 0.0, 0.3333, 0.4465], ["C", 1.0, 0.5, 0.4324], ["C", 0.1667, 0.8333, 0.4324], ["C", 0.0, 0.0, 0.4324], ["C", 0.1667, 0.3333, 0.4324], ["C", 0.3333, 0.6667, 0.4324], ["C", 0.3333, 0.1667, 0.4324], ["C", 0.5, 0.5, 0.4324], ["C", 0.6667, 0.8333, 0.4324], ["C", 0.5, 1.0, 0.4324], ["C", 0.6667, 0.3333, 0.4324], ["C", 0.8333, 0.6667, 0.4324], ["C", 0.8333, 0.1667, 0.4324], ["Si", 1.0, 0.5, 0.3898], ["Si", 0.1667, 0.8333, 0.3898], ["Si", 0.0, 0.0, 0.3898], ["Si", 0.1667, 0.3333, 0.3898], ["Si", 0.3333, 0.6667, 0.3898], ["Si", 0.3333, 0.1667, 0.3898], ["Si", 0.5, 0.5, 0.3898], ["Si", 0.6667, 0.8333, 0.3898], ["Si", 0.5, 1.0, 0.3898], ["Si", 0.6667, 0.3333, 0.3898], ["Si", 0.8333, 0.6667, 0.3898], ["Si", 0.8333, 0.1667, 0.3898], ["C", 0.1667, 0.6667, 0.3756], ["C", 0.3333, 0.0, 0.3756], ["C", 0.1667, 0.1667, 0.3756], ["C", 0.3333, 0.5, 0.3756], ["C", 0.5, 0.8333, 0.3756], ["C", 0.5, 0.3333, 0.3756], ["C", 0.6667, 0.6667, 0.3756], ["C", 0.8333, 0.0, 0.3756], ["C", 0.6667, 0.1667, 0.3756], ["C", 0.8333, 0.5, 0.3756], ["C", 0.0, 0.8333, 0.3756], ["C", 0.0, 0.3333, 0.3756], ["H", 0.1667, 0.6667, 0.3516], ["H", 0.3333, 0.0, 0.3516], ["H", 0.1667, 0.1667, 0.3516], ["H", 0.3333, 0.5, 0.3516], ["H", 0.5, 0.8333, 0.3516], ["H", 0.5, 0.3333, 0.3516], ["H", 0.6667, 0.6667, 0.3516], ["H", 0.8333, 0.0, 0.3516], ["H", 0.6667, 0.1667, 0.3516], ["H", 0.8333, 0.5, 0.3516], ["H", 0.0, 0.8333, 0.3516], ["H", 0.0, 0.3333, 0.3516], ["Si", 0.9992, 0.4983, 0.0002], ["Si", 0.1674, 0.8355, 0.9986], ["Si", 0.0013, 0.0029, 0.0019], ["Si", 0.167, 0.3322, 0.0002], ["Si", 0.3303, 0.6675, 0.9977], ["Si", 0.3383, 0.1678, 0.0006], ["Si", 0.5031, 0.5031, 0.999], ["Si", 0.6687, 0.8365, 0.9996], ["Si", 0.5005, 0.0018, 0.9982], ["Si", 0.668, 0.3363, 0.9996], ["Si", 0.8369, 0.674, 0.0004], ["Si", 0.8293, 0.1652, 0.0011], ["C", 0.1659, 0.6675, 0.0134], ["C", 0.3342, 0.0002, 0.0138], ["C", 0.1702, 0.1682, 0.0142], ["C", 0.3345, 0.5015, 0.0126], ["C", 0.4995, 0.8338, 0.0124], ["C", 0.5021, 0.3366, 0.0137], ["C", 0.6675, 0.6688, 0.0138], ["C", 0.8338, 0.001, 0.0149], ["C", 0.665, 0.1691, 0.0141], ["C", 0.8341, 0.5033, 0.0134], ["C", 0.0024, 0.8368, 0.0144], ["C", 0.0004, 0.3326, 0.0143], ["Si", 0.1668, 0.667, 0.056], ["Si", 0.3334, 0.9996, 0.0562], ["Si", 0.1674, 0.1669, 0.0568], ["Si", 0.3336, 0.5005, 0.0559], ["Si", 0.4995, 0.8333, 0.0556], ["Si", 0.5005, 0.3339, 0.0564], ["Si", 0.6664, 0.6669, 0.0563], ["Si", 0.8331, 0.9997, 0.0569], ["Si", 0.6658, 0.1671, 0.0564], ["Si", 0.8333, 0.5005, 0.0563], ["Si", 0.0005, 0.8337, 0.0567], ["Si", 0.0003, 0.3333, 0.0566], ["C", 0.1667, 0.5, 0.0707], ["C", 0.3333, 0.8333, 0.0707], ["C", 0.1667, 1.0, 0.0707], ["C", 0.3333, 0.3333, 0.0707], ["C", 0.5, 0.6667, 0.0707], ["C", 0.5, 0.1667, 0.0707], ["C", 0.6667, 0.5, 0.0707], ["C", 0.8333, 0.8333, 0.0707], ["C", 0.6667, 1.0, 0.0707], ["C", 0.8333, 0.3333, 0.0707], ["C", 0.0, 0.6667, 0.0707], ["C", 0.0, 0.1667, 0.0707], ["Si", 0.1667, 0.5, 0.1133], ["Si", 0.3333, 0.8333, 0.1133], ["Si", 0.1667, 1.0, 0.1133], ["Si", 0.3333, 0.3333, 0.1133], ["Si", 0.5, 0.6667, 0.1133], ["Si", 0.5, 0.1667, 0.1133], ["Si", 0.6667, 0.5, 0.1133], ["Si", 0.8333, 0.8333, 0.1133], ["Si", 0.6667, 1.0, 0.1133], ["Si", 0.8333, 0.3333, 0.1133], ["Si", 0.0, 0.6667, 0.1133], ["Si", 0.0, 0.1667, 0.1133], ["C", 0.1667, 0.6667, 0.1274], ["C", 0.3333, 0.0, 0.1274], ["C", 0.1667, 0.1667, 0.1274], ["C", 0.3333, 0.5, 0.1274], ["C", 0.5, 0.8333, 0.1274], ["C", 0.5, 0.3333, 0.1274], ["C", 0.6667, 0.6667, 0.1274], ["C", 0.8333, 0.0, 0.1274], ["C", 0.6667, 0.1667, 0.1274], ["C", 0.8333, 0.5, 0.1274], ["C", 0.0, 0.8333, 0.1274], ["C", 0.0, 0.3333, 0.1274], ["Si", 0.1667, 0.6667, 0.1699], ["Si", 0.3333, 0.0, 0.1699], ["Si", 0.1667, 0.1667, 0.1699], ["Si", 0.3333, 0.5, 0.1699], ["Si", 0.5, 0.8333, 0.1699], ["Si", 0.5, 0.3333, 0.1699], ["Si", 0.6667, 0.6667, 0.1699], ["Si", 0.8333, 0.0, 0.1699], ["Si", 0.6667, 0.1667, 0.1699], ["Si", 0.8333, 0.5, 0.1699], ["Si", 0.0, 0.8333, 0.1699], ["Si", 0.0, 0.3333, 0.1699], ["C", 1.0, 0.5, 0.1839], ["C", 0.1667, 0.8333, 0.1839], ["C", 0.0, 0.0, 0.1839], ["C", 0.1667, 0.3333, 0.1839], ["C", 0.3333, 0.6667, 0.1839], ["C", 0.3333, 0.1667, 0.1839], ["C", 0.5, 0.5, 0.1839], ["C", 0.6667, 0.8333, 0.1839], ["C", 0.5, 1.0, 0.1839], ["C", 0.6667, 0.3333, 0.1839], ["C", 0.8333, 0.6667, 0.1839], ["C", 0.8333, 0.1667, 0.1839], ["Si", 1.0, 0.5, 0.2265], ["Si", 0.1667, 0.8333, 0.2265], ["Si", 0.0, 0.0, 0.2265], ["Si", 0.1667, 0.3333, 0.2265], ["Si", 0.3333, 0.6667, 0.2265], ["Si", 0.3333, 0.1667, 0.2265], ["Si", 0.5, 0.5, 0.2265], ["Si", 0.6667, 0.8333, 0.2265], ["Si", 0.5, 1.0, 0.2265], ["Si", 0.6667, 0.3333, 0.2265], ["Si", 0.8333, 0.6667, 0.2265], ["Si", 0.8333, 0.1667, 0.2265], ["C", 0.1667, 0.6667, 0.2407], ["C", 0.3333, 0.0, 0.2407], ["C", 0.1667, 0.1667, 0.2407], ["C", 0.3333, 0.5, 0.2407], ["C", 0.5, 0.8333, 0.2407], ["C", 0.5, 0.3333, 0.2407], ["C", 0.6667, 0.6667, 0.2407], ["C", 0.8333, 0.0, 0.2407], ["C", 0.6667, 0.1667, 0.2407], ["C", 0.8333, 0.5, 0.2407], ["C", 0.0, 0.8333, 0.2407], ["C", 0.0, 0.3333, 0.2407], ["H", 0.1667, 0.6667, 0.2648], ["H", 0.3333, 0.0, 0.2648], ["H", 0.1667, 0.1667, 0.2648], ["H", 0.3333, 0.5, 0.2648], ["H", 0.5, 0.8333, 0.2648], ["H", 0.5, 0.3333, 0.2648], ["H", 0.6667, 0.6667, 0.2648], ["H", 0.8333, 0.0, 0.2648], ["H", 0.6667, 0.1667, 0.2648], ["H", 0.8333, 0.5, 0.2648], ["H", 0.0, 0.8333, 0.2648], ["H", 0.0, 0.3333, 0.2648], ["O", 0.5678, 0.3882, 0.9014], ["O", 0.8395, 0.6885, 0.9631], ["Zr", 0.622, 0.6856, 0.8678], ["O", 0.299, 0.1513, 0.7267], ["O", 0.6858, 0.0403, 0.7092], ["O", 0.6874, 0.1961, 0.8926], ["O", 0.8663, 0.8709, 0.7849], ["O", 0.1783, 0.7568, 0.7083], ["O", 0.0381, 0.9303, 0.9096], ["Tm", 0.6188, 0.1626, 0.684], ["O", 0.9979, 0.5021, 0.6527], ["O", 0.4232, 0.7183, 0.7036], ["O", 0.2428, 0.3815, 0.7154], ["O", 0.3251, 0.1593, 0.6554], ["Zr", 0.0357, 0.3326, 0.7343], ["Zr", 0.2036, 0.731, 0.784], ["Tm", 0.7501, 0.4086, 0.8718], ["O", 0.9925, 0.4833, 0.9635], ["O", 0.1641, 0.3205, 0.9625], ["O", 0.1615, 0.8343, 0.9622], ["O", 0.4255, 0.5983, 0.8866], ["O", 0.1222, 0.4101, 0.7784], ["O", 0.0425, 0.7437, 0.7597], ["O", 0.5509, 0.3124, 0.8377], ["O", 0.8201, 0.1588, 0.9651], ["Zr", 0.9376, 0.3352, 0.8052], ["O", 0.6629, 0.3407, 0.6523], ["O", 0.1398, 0.4875, 0.9129], ["Tm", 0.1005, 0.6597, 0.9314], ["O", 0.2406, 0.2873, 0.9084], ["O", 0.6127, 0.9267, 0.778], ["O", 0.8673, 0.5338, 0.9109], ["O", 0.8595, 0.2662, 0.7609], ["O", 0.8345, 0.6108, 0.7101], ["Tm", 0.1687, 0.158, 0.688], ["O", 0.6254, 0.3357, 0.7109], ["O", 0.707, 0.5766, 0.761], ["O", 0.7133, 0.897, 0.8567], ["Zr", 0.3448, 0.827, 0.6789], ["Zr", 0.7022, 0.5281, 0.9345], ["Zr", 0.2225, 0.9408, 0.7347], ["Zr", 0.8645, 0.7746, 0.746], ["O", 0.5722, 0.6713, 0.8178], ["O", 0.7168, 0.7125, 0.9094], ["O", 0.3503, 0.7114, 0.7629], ["O", 0.9781, 0.4634, 0.7149], ["Tm", 0.6552, 0.5006, 0.8073], ["O", 0.8527, 0.4629, 0.7993], ["O", 0.0075, 0.0117, 0.9642], ["O", 0.2709, 0.4094, 0.8431], ["Tm", 0.8157, 0.1287, 0.8698], ["O", 0.8355, 0.1227, 0.8193], ["O", 0.1652, 0.8091, 0.6534], ["O", 0.6748, 0.8359, 0.6542], ["O", 0.6647, 0.3475, 0.9617], ["Tm", 0.4642, 0.3595, 0.7424], ["O", 0.2131, 0.6368, 0.821], ["Zr", 0.7291, 0.902, 0.8084], ["O", 0.7267, 0.8345, 0.7229], ["O", 0.7998, 0.1443, 0.6555], ["Tm", 0.1914, 0.5427, 0.8673], ["O", 0.524, 0.5231, 0.7074], ["O", 0.2601, 0.0919, 0.8427], ["O", 0.3482, 0.1715, 0.9632], ["O", 0.5023, 0.012, 0.962], ["Tm", 0.1758, 0.9237, 0.8763], ["Tm", 0.5323, 0.1636, 0.9303], ["O", 0.3269, 0.6575, 0.6513], ["Zr", 0.6604, 0.4985, 0.681], ["O", 0.198, 0.3462, 0.6553], ["Tm", 0.3414, 0.5083, 0.9323], ["Zr", 0.9999, 0.6325, 0.6841], ["Zr", 0.3624, 0.5226, 0.6831], ["Tm", 0.3655, 0.2907, 0.8697], ["O", 0.4269, 0.9767, 0.7138], ["O", 0.3299, 0.0904, 0.9039], ["O", 0.4041, 0.3725, 0.7881], ["Zr", 0.813, 0.9832, 0.6856], ["O", 0.735, 0.594, 0.8517], ["O", 0.185, 0.7366, 0.8849], ["O", 0.2989, 0.9529, 0.779], ["O", 0.5802, 0.2879, 0.7718], ["O", 0.4878, 0.9938, 0.6521], ["Tm", 0.403, 0.1708, 0.8039], ["Zr", 0.1876, 0.1155, 0.9335], ["O", 0.8367, 0.6498, 0.6536], ["O", 0.8989, 0.091, 0.9101], ["Zr", 0.553, 0.8696, 0.7364], ["O", 0.5127, 0.5079, 0.9614], ["O", 0.3142, 0.6545, 0.961], ["Zr", 0.8426, 0.9006, 0.9328], ["O", 0.9791, 0.154, 0.7089], ["O", 0.0377, 0.9223, 0.7165], ["Tm", 0.9788, 0.2993, 0.937], ["O", 0.6884, 0.8462, 0.9629], ["Tm", 0.7885, 0.4225, 0.7496], ["O", 0.504, 0.5044, 0.6517], ["O", 0.9432, 0.3671, 0.8536], ["O", 0.9905, 0.0137, 0.6555], ["Tm", 0.3378, 0.5218, 0.8027]]}, "definitions": "The barrier for holes is the channel's valence edge less the insulator's, and that for electrons is the insulator's conduction edge less the channel's. By our own rule, the glass's valence edge passes over one filled level for every 20 anions, which in oxides usually puts it 0.2 to 0.7 eV under the highest, and with nitrogen can put it further. Its conduction edge passes over up to as many empty levels that are spread over fewer than ten atoms.", "run_times": ["r²SCAN and HSE06 on the channel's crystal in our DFT code (8 atoms): 8 s on 16 vCPUs (Intel Xeon).", "melt, quench and vibrations of the glass with PET-MAD, 6 runs (99 atoms): 1,670 to 2,918 s each on 4 vCPUs (AMD EPYC).", "r²SCAN relaxation of the glass in our DFT code, 6 runs (99 atoms): 183 to 758 s each on 16 vCPUs (Intel Xeon).", "levels of the glass in our DFT code, once with HSE06 and twice with dielectric-dependent PBE0, 6 runs (99 atoms): 247 to 426 s each on 16 vCPUs (Intel Xeon).", "melt and quench of the insulator on the channel with PET-MAD, 10 runs (268 atoms): 1,160 to 2,549 s each on 16 vCPUs (AMD EPYC).", "r²SCAN relaxation of the stack in our DFT code, 10 runs (364 atoms): 274 to 858 s each on 16 vCPUs (Intel Xeon)."]}